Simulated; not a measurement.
{"formula": "Ag2Ti4O9", "space_group": "C2/m", "property": "point defect", "of": {"defect": "C on O's site", "site": ["O", "4i", 0.4813, 0, 0.1366]}, "method": {"name": "r²SCAN supercell at one k-point, searched from several starting structures in PBEsol, relaxed in VASP, given its energies by single points in our DFT code, corrected for its size, and set against HSE06's band edges", "program": "VASP 6.6.1 for the supercells' structures, with our DFT code for their energies, our DFT code for the band edges and the permittivity, and pydefect 0.10.1 for the correction", "known_error": "Twenty-four acceptors' levels were 0.26 eV from measured ones on average, and mostly too deep; formation energies were 0.5 eV off for Schottky and Frenkel pairs, nearly all in halides, and a like calculation of neutral oxygen vacancies was 0.8 eV off. All those tests but the oxygen vacancies' had VASP's energies for the supercells, and not our DFT code's. The cells weren't relaxed again in our DFT code, which would usually change the energies only slightly. A capture's relaxation and emission peak are more sensitive to that."}, "notes": ["No charge more positive than +4 was calculated, though it may reach one, so a level may be missing, and the formation energy too high. Only the nearest neighbours are listed, so longer bonds may be left out. In such a compound of Ti, HSE06's gap may be too wide as well as too narrow, and the levels' depths err with it. The edges' error also passes into the formation energies of charged states, and of those with a shallow or localised carrier.", "The remaining notes are on the crystal's structure and ground state.", "r²SCAN puts Cu's and Ag's filled d levels too high, so such a compound's gap is typically 0.8 to 1.5 eV too narrow, and can close."], "caution": "Some of these results are doubtful; see the notes after them.", "values": {"host_band_gap_eV": 3.17, "stable_charges": null, "transition_levels": [{"charges": "+4/+2", "above_valence_band_eV": 1.44, "below_conduction_band_eV": 1.74}, {"charges": "+2/0", "above_valence_band_eV": null, "below_conduction_band_eV": null}, {"charges": "0/-1", "above_valence_band_eV": null, "below_conduction_band_eV": null}, {"charges": "-1/-2", "above_valence_band_eV": 2.02, "below_conduction_band_eV": 1.16}], "formation_energy_with_fermi_level_at_valence_band_top_eV": {"+4": 4.1, "+3": 5.68, "+2": 6.97, "+1": 9.2, "0": null, "-1": 12.02, "-2": 14.04}, "formation_energy_with_fermi_level_in_mid_gap_eV": null, "growth_for_these_energies": {"chemical_potentials_from_elements_at_0_K_eV": {"C": -4.05, "O": -0.3}, "in_equilibrium_with": ["the phases into which the crystal would decompose, in its place", "solid TiO₂ from the Materials Project", "solid Ag₃O from the Materials Project", "solid Ag₂CO₃ from the Materials Project"]}, "unpaired_electrons": {"+4": 0, "+2": 0, "0": 0, "-1": 1, "-2": 0}}, "structure": {"cell": {"a": 17.57, "b": 3.721, "c": 12.132, "beta": 110.14}, "sites": [["Ag", "4i", 0.0187, 0, 0.3801], ["Ag", "4i", 0.0597, 0, 0.1585], ["Ti", "4i", 0.2564, 0, 0.8363], ["Ti", "4i", 0.3017, 0, 0.6086], ["Ti", "4i", 0.3454, 0, 0.3821], ["Ti", "4i", 0.3853, 0, 0.1445], ["O", "4i", 0.1439, 0, 0.8436], ["O", "4i", 0.1873, 0, 0.6332], ["O", "4i", 0.229, 0, 0.4209], ["O", "4i", 0.2709, 0, 0.2057], ["O", "4i", 0.3188, 0, 0.9817], ["O", "4i", 0.3437, 0, 0.7665], ["O", "4i", 0.3881, 0, 0.5509], ["O", "4i", 0.4306, 0, 0.3354], ["O", "4i", 0.4813, 0, 0.1366]], "relaxed_in": "r²SCAN", "starting_structure": "a calculated one from the Materials Cloud three-dimensional crystals database, as copied in the data set Massive Atomic Diversity"}, "ground_state": {"method": "r²SCAN", "program": "our DFT code", "energy_above_hull_meV_per_atom": 20, "magnetic_order": "none"}, "notes_on_the_results": {"notes": ["Charges from +4 to −2 were calculated, in a supercell of 90 atoms whose images lie 10.4 Å apart. There, at one mean-value k-point, away from Γ, VASP relaxed 26 defect structures with PBEsol, and then, with r²SCAN, the best at each charge that the defect held. A relaxation stops, often at its first step in the second functional, once it is predicted to gain under 4 meV more in the first or 8 meV in the second, and that gain is counted. One that runs out of steps may have up to 50 meV left. The size correction (after Kumagai and Oba) uses a static permittivity of 14 to 24 by axis. Of three sites it is on the one that is lowest at a charge of −2, by 0.12 and 1.02 eV in PBEsol. Its other charges were started only there, and on another site its levels may differ. Of the nine sites that O has, only three were calculated.", "Aligned by the mean electrostatic potential, HSE06's valence-band top lies 0.68 eV below r²SCAN's, and its conduction-band bottom 0.56 eV above r²SCAN's, whose gap is 1.93 eV with the supercell's settings. Unless it is said below, a deep level stays put while those edges move, so its depth changes by that edge's shift.", "The formation energies and levels are from single points in our DFT code with r²SCAN, at the same k-point, on the structures that VASP relaxed: the perfect cell's and the defect's at charges of +4, +3, +2, +1, 0, −1 and −2. The elements' energies are our DFT code's too, as the chemical potentials are. The structures, the spins, the orbitals that decide which states count and the relaxation that follows a capture are VASP's. So are r²SCAN's own gap and band edges above, and the energy by which the perfect crystal traps a carrier, which therefore compares only roughly with the energies here.", "The level (+4/+2) takes more than one electron at once (negative U), and there the charge +3 lies 0.14 eV higher.", "At a charge of −2, it has 1 Ti at 1.89 Å and 3 Ag at 2.07 to 2.16 Å, where O had 1 Ti at 1.72 Å and 2 Ag at 2.28 Å, and lies 0.5 Å off the site, and one Ag atom has moved 2.0 Å towards the defect's site. At a charge of −1, with one unpaired electron and 63% of the atoms' spin on one C and one Ti, it has 1 Ti at 1.98 Å and 3 Ag at 2.07 to 2.17 Å, where O had 1 Ti at 1.72 Å and 2 Ag at 2.28 Å, and lies 0.5 Å off the site, and one Ag atom has moved 2.1 Å towards the defect's site. At a charge of +2, it has 2 O at 1.29 to 1.34 Å, where O had 1 Ti at 1.72 Å, and lies 1.4 Å off the site, and one O atom has moved 2.7 Å towards the defect's site. At a charge of +4, it has 2 O at 1.32 Å, where O had 1 Ti at 1.72 Å, and lies 1.3 Å off the site, and one O atom has moved 2.4 Å towards the defect's site.", "At a charge of 0 it or the atoms near it can rearrange, but the best such structure that was found misses being stable by 0.67 eV where it comes nearest: it has 1 O at 1.45 Å, where O had 1 Ti at 1.72 Å, and lies 1.3 Å off the site, and 2 Ag atoms have moved 0.8 Å off their sites.", "By these energies the crystal can't form from O₂ at 1000 K and 1 bar (−1.10 eV for O), so, of the growths that its competing phases allow, the one that needs the least of that gas is taken, whether or not it is the best. These energies put the crystal 20 meV per atom above its competing phases of other formulas, which is within the functional's error, so it is taken as level with them, which narrows the chemical potentials' range or fixes them.", "The closed shell at a charge of 0 came out unstable beside a stable open one, from whose structure it wasn't started. So a lower form or spin of it may have been missed, and its energy and levels aren't settled. That charge may be the lowest in mid-gap, so the energy there isn't settled.", "These numbers aren't settled, and are only for information. With the Fermi level at the valence-band top, the formation energy came out at 11.00 eV at a charge of 0. Counted from the valence-band top, the runs put the level (+2/−1) at 1.68 eV.", "With two or more holes, this defect may have a lower structure than the search found, since the atoms around it can then bond or move in more ways than were tried. So the values that this is likeliest to change aren't given, and the others are for the structures that were found."]}, "run_times": {"this_property": ["Our DFT code, r²SCAN single point, 9 runs: from 19 s (30 atoms, 36 k-points) to 12 min (90 atoms, 1 k-point, spin-polarised, charged cell) on 4 vCPUs (Intel Xeon), summing to 39 min.", "Our DFT code, HSE06 single point with band energies (30 atoms, 36 k-points, bands at 2 k-points): 6.9 min on 16 vCPUs (Intel Xeon).", "Our DFT code, r²SCAN single point with band energies (30 atoms, 60 k-points, bands at 4 k-points): 11 s on 16 vCPUs (Intel Xeon).", "Our DFT code, r²SCAN DFPT Γ-point phonons, permittivity and Born charges with their ground state (30 atoms, 60 k-points, 80-point k-mesh for the field's response in a reduced basis): 2.3 h on 16 vCPUs (AMD EPYC).", "pydefect, finite-size charge corrections, 32 runs: 2 to 3 s each on 4 vCPUs, summing to 83 s.", "Its runs, timed or not, include those on the perfect crystal, and any on an element, but not those behind its hull of competing phases."]}}